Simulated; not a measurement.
{"formula": "Li2CoSnO4", "space_group": "P2/m", "property": "refractive index and optical absorption", "method": {"name": "r²SCAN+U by independent particles, moved to HSE06's gap, without excitons, local fields, phonons or spin–orbit coupling", "program": "dft", "known_error": "We have no test on magnets, and in our tests on 54 other crystals with direct gaps over 1.2 eV, it missed the refractive index measured below the gap by 3% on average."}, "notes": ["In a magnet one shift for all transitions is crude, and those within an ion's own shell, which colour many such crystals, are missing.", "The onsets share the error of HSE06's gap. In our tests on 44 magnetic insulators of 3d metals, HSE06 missed the measured gap, mostly an edge of absorption, by 0.7 eV on average, and was usually too wide.", "The remaining notes are on the crystal's structure and ground state.", "In our tests on oxides, the gap in r²SCAN with a U missed measured ones by 0.5 eV on average, and was about as often too wide as too narrow.", "r²SCAN+U can choose the wrong magnetic order, or give one to a crystal that really has none."], "structure": {"cell": {"a": 5.194, "b": 3.061, "c": 5.315, "beta": 110.03}, "sites": [["Li", "1a", 0, 0, 0], ["Li", "1f", 0, 0.5, 0.5], ["Co", "1e", 0.5, 0.5, 0], ["Sn", "1g", 0.5, 0, 0.5], ["O", "2m", 0.2747, 0, 0.7474], ["O", "2n", 0.2586, 0.5, 0.2649]], "relaxed_in": "r²SCAN+U (U = 2.3 eV on Co)", "starting_structure": "a calculated one from the Materials Project"}, "values": {"refractive_index_at_long_wavelengths": 1.9, "electronic_permittivity": 3.6, "refractive_index_at_589_nm": 1.93, "refractive_index_at_589_nm_by_polarisation": {"perpendicular to the bc plane": 1.88, "along c": 1.95, "along b": 1.96}, "birefringence_at_long_wavelengths": 0.075, "birefringence_at_589_nm": 0.083, "abbe_number": 37, "onset_of_direct_absorption_at_1_per_μm_eV": 4.55, "onset_above_band_gap_eV": 1.11, "onset_of_direct_absorption_at_10_per_μm_eV": 5.34, "direct_absorption_at_589_nm_per_μm": 0, "efficiency_of_an_ideal_solar_cell_0.5_μm_thick_by_direct_absorption_percent": 0.0}, "ground_state": {"method": "r²SCAN+U", "program": "dft", "energy_above_hull_meV_per_atom": 17, "magnetic_order": "antiferromagnetic"}, "notes_on_the_results": {"notes": ["Every transition is moved up by 0.96 eV, which makes the least direct gap 3.44 eV, as in HSE06. That is also its band gap.", "The transition across r²SCAN+U's least direct gap is forbidden or nearly so: its Kane energy 2|p|²/m is under 0.01 eV. The first transition at that point whose mean Kane energy is 1 eV or more lies 1.53 eV higher.", "Direct absorption that is under 1 per μm, but can still matter in a thick piece, begins at the least direct gap of 3.44 eV.", "Some polarisation reaches 1 per μm at 4.38 eV, and at 4.83 eV all of them do, a spread of 0.45 eV. The first polarisation lies along c and the last at 19° from a, 52° apart."]}, "run_times": {"this_property": ["HSE06 single point with band energies (16 atoms, 40 k-points, bands at 5 k-points, spin-polarised): 21 s on 16 vCPUs (AMD EPYC).", "r²SCAN+U single point with independent-particle optics (16 atoms, 216 k-points, 111 bands, k·p interpolation between the k-points, spin-polarised): 50 s on 16 vCPUs (Intel Xeon).", "r²SCAN+U single point with independent-particle optics (16 atoms, 216 k-points, 1 k-point for the optics, 32 empty bands, spin-polarised): 25 s on 16 vCPUs (Intel Xeon).", "Together these used 26 vCPU-minutes."]}}